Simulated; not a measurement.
{"formula": "InSn2Se4", "space_group": "I-42d", "property": "Bader charges", "method": {"name": "r²SCAN+rVV10, with Bader's analysis of the density", "program": "our DFT code", "known_error": "In our tests on over 100 crystals, our DFT code's and VASP's mean charges of an element differed by 0.01 e in the median, and by about 0.3 e at most, in perchlorates, where our DFT code's match a calculation with all the electrons."}, "notes": ["A Bader charge is not an oxidation state: in a salt it's usually smaller, and in an alloy it also counts how the atoms share the space.", "Our own script averages the atoms' charges, and gives any maximum of the density on a bond between two like atoms of a non-metal or metalloid to those atoms.", "Electrons between the atoms, as in an electride, count as an atom's unless the density has a maximum there.", "The values leave out spin–orbit coupling."], "structure": {"cell": {"a": 9.883, "c": 8.018}, "sites": [["In", "4a", 0, 0, 0], ["Sn", "8d", 0.2725, 0.25, 0.125], ["Se", "16e", 0.0356, 0.2469, 0.8804]], "relaxed_in": "r²SCAN+rVV10", "starting_structure": "a calculated one from the Alexandria database"}, "values": {"mean_charges_e": {"In": 1.15, "Sn": 1.04, "Se": -0.8}, "mean_basin_volumes_Å3": {"In": 19.9, "Sn": 21.5, "Se": 33.2}}, "ground_state": {"method": "r²SCAN+rVV10", "program": "our DFT code", "energy_above_hull_meV_per_atom": 71, "magnetic_order": "none"}, "run_times": {"this_property": ["Our DFT code, r²SCAN+rVV10 single point with Bader charges (14 atoms, 6×6×6 k-mesh): 22 s on 16 vCPUs (AMD EPYC)."]}}